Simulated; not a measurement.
{"formula": "Ag3BeF5", "space_group": "I4/mcm", "property": "refractive index and optical absorption", "method": {"name": "r²SCAN by independent particles, moved to HSE06's gap, without excitons, local fields, phonons or spin–orbit coupling", "program": "dft", "known_error": "In our tests on 54 crystals with direct gaps over 1.2 eV, it missed the refractive index measured below the gap by 3% on average, while Abbe numbers were about a quarter too high, and absorption near the edge was often only half the measured."}, "notes": ["The onsets share the error of HSE06's gap. In our tests on 80 compounds of Cu or Ag, HSE06 missed the measured gap by 0.35 eV on average, and was usually too narrow.", "The remaining notes are on the crystal's structure and ground state.", "r²SCAN puts Cu's and Ag's filled d levels too high, so such a compound's gap is typically 1 to 2 eV too narrow, and can close."], "caution": "Some of these results are doubtful; see the notes after them.", "structure": {"cell": {"a": 6.375, "c": 11.058}, "sites": [["Ag", "4a", 0, 0, 0.25], ["Ag", "8h", 0.1643, 0.6643, 0], ["Be", "4b", 0, 0.5, 0.25], ["F", "4c", 0, 0, 0], ["F", "16l", 0.1377, 0.6377, 0.3338]], "relaxed_in": "r²SCAN", "starting_structure": "a calculated one from the Alexandria database"}, "values": {"refractive_index_at_long_wavelengths": 1.71, "electronic_permittivity": 2.92, "refractive_index_at_589_nm": 1.74, "refractive_index_at_589_nm_by_polarisation": {"across c": 1.75, "along c": 1.72}, "birefringence_at_long_wavelengths": 0.028, "birefringence_at_589_nm": 0.034, "abbe_number": null, "onset_of_direct_absorption_at_1_per_μm_eV": 3.72, "onset_above_band_gap_eV": 1.01, "onset_of_direct_absorption_at_10_per_μm_eV": 5.49, "direct_absorption_at_589_nm_per_μm": 0, "efficiency_of_an_ideal_solar_cell_0.5_μm_thick_by_direct_absorption_percent": 3.0}, "ground_state": {"method": "r²SCAN", "program": "dft", "energy_above_hull_meV_per_atom": 2, "magnetic_order": "none"}, "notes_on_the_results": {"notes": ["Every transition is moved up by 1.41 eV, which makes the least direct gap 2.72 eV, as in HSE06. That is also its band gap.", "The transition across r²SCAN's least direct gap, at Γ, is weak: its Kane energy 2|p|²/m is 0.08 eV, as a mean over polarisations (0.12 across c and 0.00 along c). That is summed over the 2 transitions within about 0.03 eV of the lowest. No transition at that point up to 3.0 eV higher has a mean Kane energy of 1 eV.", "Direct absorption that is under 1 per μm, but can still matter in a thick piece, begins at the least direct gap of 2.72 eV.", "The polarisations' onsets lie close together: their spread, from where one reaches 1 per μm to where all do, is 0.07 eV.", "Up to 10 eV, the mean ε₂, smoothed by 0.1 eV, has peaks of 1.5 at 6.3 eV and 1.5 at 7.0 eV.", "The mean index rises by 0.0249 from 656 to 486 nm, for an Abbe number of 29.6, which doesn't count, since the crystal absorbs at or near those wavelengths.", "Sunlight (AM1.5G) offers 3.8 mA/cm² above the band gap of 2.72 eV, of which a film 500 nm thick on a mirror, with no reflection at its front, absorbs 1.3. With only the radiative loss of a perfect absorber with that gap, a film's efficiency would be 3.0%. That is as uncertain as the absorption near the edge.", "The shift exceeds the gap that it corrects, so the strength of the absorption near the edge is uncertain.", "Spin–orbit coupling, which is left out, narrows the least direct gap by 0.15 eV, and may move the onsets by as much."]}, "run_times": {"this_property": ["HSE06 single point with band energies (18 atoms, 75 k-points, bands at 4 k-points): 39 s on 16 vCPUs (Intel Xeon).", "r²SCAN single point with independent-particle optics (18 atoms, 75 k-points, 145 bands, k·p interpolation between the k-points): 63 s on 4 vCPUs (Intel Xeon).", "r²SCAN single point with independent-particle optics (18 atoms, 75 k-points, 1 k-point for the optics, 23 empty bands): 18 s on 4 vCPUs (Intel Xeon).", "Together these used 16 vCPU-minutes."]}}